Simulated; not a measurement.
{"material": "amorphous La₂Hf₂O₇", "defect": "interstitial Na", "method": "These results are calculated by density functional theory, in the hybrid HSE06 unless a key names another functional. The film is modelled by 6 periodic cells, with no surface, which were chosen from 8 for a low energy and a wide gap. First the learned potential PET-MAD-S 1.6 quenched them from the melt at about 80 K/ps, with springs to keep hot anions from pairing. r²SCAN then aged each by keeping whichever of over 100 local disturbances lowered it, and r²SCAN+rVV10 relaxed it to zero stress. Plain r²SCAN then relaxed its atoms once more. Each site is a random hollow of a cell. The film only relaxes about the defect, and isn't melted or annealed with it, so an impurity that was there during growth may be bonded otherwise. The search can move the defect by a bond or more, and to another place at each charge. Our plane-wave PAW DFT code relaxed each charge at fixed volume and spin, first in r²SCAN (500 eV) from distorted starts and from the neighbouring charges' structures, and then in HSE06 (450 eV) from the best of those, at Γ. Spin–orbit coupling and zero-point motion are left out. Charged cells have Kumagai and Oba's correction, and vertical levels that of Gake et al., both in our own code, with the film's dielectric constants from perturbation theory in r²SCAN, at Γ in one to three of its cells.", "known_error": "In our tests, mostly on vacancies, H and main-group guests in oxides and nitrides, a site's thermodynamic level in HSE06 moved by 0.05 eV in VASP at the same structures (root mean square), by 0.2 in a cell four times as large, and by 0.2 with 60% more starts, which moved a mean of six sites by 0.1. Most hardly moved, and a few by 1 eV or more. Those starts moved HSE06's vertical levels by 0.4 eV, and formation energies in both HSE06 and r²SCAN by 0.2, apart from two sites in Si₃N₄. Where we compared them, HSE06's gaps of such cells lay from about 1.5 eV under measured ones (SiO₂ and AlN) to about 1 over (Nb₂O₅), so whether a level near an edge is in a real film's gap isn't settled.", "check_against_measurements": "In HSE06, eleven vertical levels in amorphous oxides were 0.9 eV from measured absorption, photoemission and detrapping energies (root mean square), which misses our bar of 0.6, though an absorption also has the attraction that these leave out. The error in a change was 1.2 eV, against 2.1 for predicting none. HSE06's thermodynamic levels in two silicate glasses failed against redox potentials in melts: under 80% of pairs were in order, and changes were worse than predicting none. A melt compensates each charge and these cells don't, and the errors follow the defect's charge, by about 1 eV for each unit.", "definitions": "A level is the Fermi level at which two relaxed charges are equal in energy, whatever barrier lies between them. A vertical level keeps the atoms of its first charge, and has no attraction between electron and hole. Each method's edges are its own highest filled and lowest empty levels of the same cell with nothing added. They can be tail states, and they and the film's own traps can lie on the miscoordinated atoms that a fast quench leaves. U is the level at which a charge gains an electron less that at which it loses one. It is given only at sites where every carrier is on or beside the defect, and the spin on the Na changes in both steps with no bond between anions made or broken, so its mean needn't be the difference of the mean levels. A carrier counts as spread if under about half of it lies in a sphere of 15 atoms' volume. So small a cell can't hold a shallow, hydrogen-like state. A state with no unpaired electron is spin-restricted. Each method has its own state of each charge, which is the lowest that it found, except that one with a spread carrier has to be 0.7 eV lower to count, and one with a carrier trapped elsewhere 0.5 eV. Charges that weren't tried can be lower, as the film itself can trap further carriers. A bond is any contact within 0.45 Å of the covalent radii's sum that no third atom bridges at over 80°. Formation energies have the Fermi level at the method's own valence edge, and exchange atoms with bcc Na. They leave out what the glass itself gained, where undoing the defect shows a gain. If the Na held all the change, its formal valence would be the charge. An atom's spin or share is that in its Voronoi cell.", "charges_tried": ["+1", "0"], "site": "2 of 6", "place_angstrom": [7.2, 3.53, 4.08], "the_host_cells_atoms_by_number_of_bonds_in_r2scan": {"Hf": {"5": 1, "6": 17, "7": 2}, "La": {"6": 1, "7": 10, "8": 9}, "O": {"3": 13, "4": 55, "5": 2}}, "structure_before_relaxing_made_from_the_r2scan_host": {"lattice_angstrom": [[11.857, -0.414, -0.099], [-0.416, 11.596, -0.217], [-0.102, -0.222, 11.508]], "positions_angstrom": {"Hf1": [1.47, 8.93, 4.31], "Hf2": [7.55, 11.41, 9.26], "Hf3": [2.29, 0.39, 5.08], "Hf4": [8.25, 9.56, 6.83], "Hf5": [4.91, 8.23, 5.99], "Hf6": [11.11, 3.63, 7.07], "Hf7": [2.68, 2.45, 7.59], "Hf8": [8.72, 3.78, 10.34], "Hf9": [5.84, 8.78, 2.05], "Hf10": [3.91, 6.33, 3.32], "Hf11": [2.47, 0.66, 10.66], "Hf12": [2.04, 5.89, 6.21], "Hf13": [1.35, 3.38, 4.1], "Hf14": [3.97, 5.89, 11.33], "Hf15": [1.48, 6.65, 9.42], "Hf16": [10.89, 9.5, 9.53], "Hf17": [10.26, 7.0, 11.41], "Hf18": [7.69, -0.51, 4.3], "Hf19": [4.22, 3.43, 1.7], "Hf20": [9.77, 8.72, 3.21], "La21": [5.21, -0.06, 6.84], "La22": [10.74, 7.18, 7.08], "La23": [10.96, 1.38, 10.07], "La24": [7.7, 6.03, 5.31], "La25": [7.95, 2.4, 7.23], "La26": [4.32, 0.1, 2.28], "La27": [1.73, 8.95, 0.97], "La28": [7.31, 5.66, 1.47], "La29": [10.96, 5.64, 3.89], "La30": [11.07, 0.12, 6.3], "La31": [4.85, 9.31, 10.22], "La32": [5.19, 2.8, 4.82], "La33": [0.51, 0.69, 2.02], "La34": [8.5, 10.74, 0.86], "La35": [9.25, 2.46, 13.62], "La36": [2.11, 9.68, 7.72], "La37": [7.42, 7.18, 9.24], "La38": [0.96, 4.46, 0.63], "La39": [5.74, 2.06, 10.44], "La40": [5.1, 4.9, 7.87], "O41": [9.47, 7.31, 1.72], "O42": [0.18, 6.56, 11.34], "O43": [2.83, 4.45, 7.37], "O44": [2.36, 5.15, 4.14], "O45": [7.68, 3.36, 12.08], "O46": [3.18, 9.29, 5.47], "O47": [6.01, 6.85, 7.01], "O48": [8.44, 7.58, 7.09], "O49": [0.46, 4.56, 5.57], "O50": [6.06, 12.42, 8.31], "O51": [9.37, 10.76, 10.06], "O52": [0.77, 7.41, 5.57], "O53": [10.29, 9.56, 7.52], "O54": [0.75, -0.14, 9.64], "O55": [4.74, 2.51, 7.17], "O56": [2.75, 0.4, 7.08], "O57": [2.85, 7.63, 10.77], "O58": [10.05, 2.2, 6.11], "O59": [8.96, -0.02, 7.62], "O60": [8.43, 0.64, 2.88], "O61": [0.64, 10.4, 5.58], "O62": [9.88, 5.11, 6.14], "O63": [6.47, 9.71, 5.75], "O64": [8.68, 4.9, 3.2], "O65": [0.57, 1.38, 4.38], "O66": [9.73, 7.69, 9.58], "O67": [5.12, 4.34, 0.11], "O68": [0.5, 8.48, 9.04], "O69": [8.51, 1.71, 10.03], "O70": [-0.65, 9.48, 0.07], "O71": [7.18, 9.48, 8.64], "O72": [-0.2, 3.97, 2.82], "O73": [-0.09, 8.36, 3.09], "O74": [9.03, 10.28, 4.98], "O75": [2.38, 5.06, 10.33], "O76": [3.85, 6.52, 5.47], "O77": [6.32, 11.29, 10.86], "O78": [8.59, 5.75, 10.93], "O79": [9.68, 7.43, 4.75], "O80": [12.14, 5.31, 7.94], "O81": [10.36, 10.38, 2.35], "O82": [3.57, -0.82, 9.81], "O83": [5.65, 10.54, 3.06], "O84": [0.52, 2.46, 7.78], "O85": [4.5, 9.31, 7.7], "O86": [6.87, 8.73, 0.28], "O87": [2.62, 2.49, 5.44], "O88": [9.87, 3.48, 8.65], "O89": [2.58, 7.15, 7.83], "O90": [4.27, 9.59, 1.01], "O91": [10.33, 0.79, 12.39], "O92": [1.82, 11.26, 0.56], "O93": [6.94, 0.99, 5.46], "O94": [1.8, 10.71, 3.19], "O95": [10.45, 3.43, 11.41], "O96": [7.0, 3.92, 9.13], "O97": [7.82, 9.27, 2.79], "O98": [5.08, 6.91, 1.48], "O99": [4.06, 1.74, 0.41], "O100": [5.15, 4.68, 3.15], "O101": [6.73, 4.14, 6.11], "O102": [5.57, 7.63, 3.92], "O103": [2.45, 2.71, 2.51], "O104": [5.44, 2.16, 2.59], "O105": [2.64, 7.91, 2.95], "O106": [3.31, 2.07, 9.43], "O107": [3.05, 5.3, 1.53], "O108": [5.27, 6.45, 9.89], "O109": [12.99, 1.82, -0.18], "O110": [3.8, 12.15, 4.46], "Na111": [7.2, 3.53, 4.08]}}, "gap_in_hse06_ev": 5.18, "gap_in_r2scan_ev": 4.05, "levels": [{"charges": "+1/0", "above_valence_edge_in_hse06_ev": 4.31, "below_conduction_edge_in_hse06_ev": 0.88, "above_valence_edge_in_r2scan_ev": 3.49, "notes_on_hse06": ["Here a carrier lies mainly on the film's atoms beyond the defect's first neighbours at charge 0, in a trap that the film has anyway or that the defect made."]}], "states_in_hse06": [{"charge": "+1", "unpaired_electrons": 0, "lowest_of_the_charges_tried_at_fermi_levels": "below 4.31 eV", "formation_energy_in_r2scan_ev": -2.9, "correction_included_in_hse06_ev": 0.17, "bonds_of_the_added_Na": "O at 2.26, O at 2.34, O at 2.40, O at 2.50, O at 2.67 Å", "unpaired_electrons_tried_in_either_method": [0], "starts": {"HSE06": 1, "r²SCAN": 7}, "largest_force_ev_per_angstrom": 0.044, "relaxed_positions_of_atoms_that_moved_over_0.15_angstrom": {"La32": [4.62, 3.08, 4.95], "La35": [9.47, 2.5, 13.4], "O44": [2.71, 4.83, 4.32], "O64": [8.62, 4.73, 3.21], "O72": [-0.13, 4.08, 2.75], "O76": [3.69, 6.72, 5.4], "O87": [2.36, 2.42, 5.59], "O88": [9.82, 3.6, 8.58], "O100": [5.28, 4.78, 3.1], "O104": [5.39, 2.25, 2.83], "O110": [3.71, 12.28, 4.52], "Na111": [7.35, 2.67, 3.87]}}, {"charge": "0", "unpaired_electrons": 1, "carriers": "some trapped elsewhere in the film", "lowest_of_the_charges_tried_at_fermi_levels": "above 4.31 eV", "formation_energy_in_r2scan_ev": 0.59, "bonds_of_the_added_Na": "O at 2.27, O at 2.34, O at 2.40, O at 2.52, O at 2.62 Å", "atoms_with_most_spin": [{"atom": "La29", "spin": 0.22, "from_the_added_atom_angstrom": 4.7, "bonds": "O at 2.36, O at 2.53, O at 2.57, O at 2.61, O at 2.63, O at 2.71, O at 2.82, O at 2.90 Å"}, {"atom": "Hf17", "spin": 0.18, "from_the_added_atom_angstrom": 6.6, "bonds": "O at 2.01, O at 2.05, O at 2.06, O at 2.06, O at 2.14 Å"}, {"atom": "La38", "spin": 0.15, "from_the_added_atom_angstrom": 6.6, "bonds": "O at 2.38, O at 2.43, O at 2.43, O at 2.44, O at 2.52, O at 2.54 Å"}], "unpaired_electrons_tried_in_either_method": [1], "starts": {"HSE06": 2, "r²SCAN": 13}, "largest_force_ev_per_angstrom": 0.014, "relaxed_positions_of_atoms_that_moved_over_0.15_angstrom": {"La29": [10.9, 5.72, 3.69], "La32": [4.61, 3.09, 4.94], "La35": [9.46, 2.49, 13.39], "La38": [0.91, 4.6, 0.56], "O42": [0.15, 6.45, 11.0], "O44": [2.67, 4.85, 4.29], "O64": [8.62, 4.74, 3.2], "O70": [-0.5, 9.36, 0.08], "O76": [3.71, 6.71, 5.38], "O80": [12.24, 5.3, 7.79], "O87": [2.37, 2.42, 5.6], "O100": [5.26, 4.79, 3.09], "O101": [6.64, 4.07, 5.99], "O103": [2.57, 2.58, 2.68], "O104": [5.41, 2.27, 2.82], "O110": [3.73, 12.3, 4.53], "Na111": [7.37, 2.68, 3.89]}}]}